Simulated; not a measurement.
{"material": "amorphous SiO₂/largely crystalline HfO₂ with an oxide layer of 75% Nb and 25% Ca", "family": "dipole layers between amorphous silica and largely crystalline hafnia", "design": {"dopant": "Ca", "codopant": "Nb", "share": 75}, "added_cations_1e14_per_cm2": {"Ca": 1.81, "Nb": 5.44}, "method": "Learned potentials made this structure. NEP89 quenched the two films, and PET-MAD relaxed them, and then, with every mass set to 25 u, melted the middle of the stack at 5000 K, held it at 3200 K for 4.5 ps, cooled it to 1400 K in 9 ps and then to 100 K, and relaxed it. r²SCAN at 500 eV (PAW, Γ point, dipole correction) then relaxed it for up to 12 steps, towards 0.12 eV/Å. Atoms tagged 0 stayed where the potentials put them, and those tagged 2 moved as one body. The undoped stacks' and crystalline oxides' values were calculated beforehand in the DFT code, with the same PAW files. A threshold shift is the vacuum step of a blank, which is the same stack with a layer of HfO₂, less this stack's.", "check_against_measurements": "This method missed its check: for six elements, differences between mean shifts were 0.32 V off, where 0.25 was allowed and predicting no change gives 0.44. That supports a large change's direction, and not its size. The other quantities are unchecked. No measured shift was compared for Ca. No measured shift was compared for Nb.", "limits": "There is no silicon channel, gate metal or fixed charge, and the layer was put at the interface by hand. The potentials have no explicit long-range electrostatics. PET-MAD's energies favour large dipoles more than r²SCAN's do, so it probably exaggerates differences between layers. The slab's free faces can set its gap. The melt's height is fixed by an assumed volume for each oxide, which the added thickness mostly repeats.", "note": "This is one small glass. Its step scatters from glass to glass by 0.6 to 1.2 V, depending on the layer, so only the mean of many is a prediction. A state's shares are as the DFT code divides it among the atoms, and another division would give other shares.", "zero_of_the_shifts": "The blank only adds HfO₂ to HfO₂, which should shift nothing, yet its vacuum step lies 0.26 ± 0.05 V from that of the stack with no layer, for an unknown cause. So the zero of these shifts is unsure by about that much, and those from the blank were mostly more negative than the measured ones.", "threshold_shift_of_all_cells_V": {"mean": -0.289, "standard_error": 0.073, "cells": 126, "mean_from_the_stack_with_no_layer": -0.029}, "r2SCAN": {"vacuum_step_hafnia_less_silica_eV": 0.321, "slab_gap_eV": 2.88, "highest_filled_state_shares": {"O": 0.95, "Si": 0.0, "Hf": 0.05, "Nb": 0.0, "Ca": 0.0}, "lowest_empty_state_shares": {"O": 0.32, "Si": 0.01, "Hf": 0.02, "Nb": 0.64, "Ca": 0.01}, "threshold_shift_V": -1.961, "largest_force_left_eV_per_angstrom": 0.058, "dopants": {"Ca": {"effective_coordination_number": 4.85, "oxygen_bond_angstrom": 2.321, "share_of_its_oxygens_on_Si": 0.36, "share_of_its_oxygens_on_Hf": 0.55}, "Nb": {"effective_coordination_number": 4.7, "oxygen_bond_angstrom": 1.925, "share_of_its_oxygens_on_Si": 0.22, "share_of_its_oxygens_on_Hf": 0.67}}, "Si_O_Si_bridges": 43, "oxygens_on_one_Si": 10, "O_O_bonds": 0}, "HSE06_on_that_structure": {"vacuum_step_hafnia_less_silica_eV": 0.302, "slab_gap_eV": 3.933}, "structure_from_the_learned_potentials": {"cell_angstrom": [10.5, 10.5, 29.0], "elements": "O O Si O Si O Si O O O O Si O Si O O Si O O O O O O Si O O O O Si O O O Si Si Si O O Si O O Si O Si O O Si Si O O Si O Si Si O Si Si O O O O O O O O O O O Si O O Si Si O O Hf Hf O O O Hf Hf O O O O Hf Hf O Hf O Hf Hf O O O O O O O Hf Hf O O O O O O O O O Hf Hf O O O Hf Hf O O Hf O Hf O O O O Hf O Hf Hf O Hf Hf O O O O O Hf O Hf O O O O Nb O O O Ca O O O O Nb Nb O Nb O O O O O Nb O Nb O Ca O", "tags": "0000110011101101010100000011000010000101101100111010111101000110010010101112212211121221222121112122111121111221121212222122211122211222121212211111111111111111111111111", "positions_angstrom": [[2.664, 7.051, 7.233], [5.564, 3.476, 7.704], [6.219, 0.589, 6.734], [2.446, 10.055, 8.644], [3.754, 2.813, 11.673], [6.632, 1.66, 10.517], [6.163, 3.412, 6.203], [1.375, 8.033, 5.2], [6.86, 8.242, 14.63], [6.737, 6.997, 9.805], [9.803, 8.914, 11.529], [8.824, 4.387, 7.022], [5.26, 8.442, 11.524], [3.05, 3.804, 14.527], [7.292, 1.156, 7.846], [0.508, 3.576, 12.215], [5.41, 6.345, 5.71], [4.207, 7.434, 9.432], [6.736, 7.254, 5.401], [0.298, 10.415, 9.617], [0.376, 8.959, 7.451], [8.032, 5.595, 7.701], [9.531, 3.603, 8.262], [0.558, 3.048, 8.284], [3.46, 4.846, 8.282], [6.916, 9.828, 5.999], [3.269, 3.894, 12.848], [4.946, 2.012, 12.387], [0.179, 8.973, 5.853], [4.008, 6.889, 5.016], [3.392, 2.081, 8.304], [5.607, 4.732, 5.386], [0.893, 2.31, 11.322], [7.649, 8.38, 6.192], [3.836, 6.4, 8.16], [9.908, 4.815, 5.881], [5.872, 1.86, 5.737], [9.777, 10.386, 10.83], [5.21, 6.528, 7.309], [1.165, 8.016, 9.94], [7.496, 3.798, 14.302], [7.77, 8.082, 7.802], [5.636, 8.187, 9.963], [9.323, 6.974, 9.592], [9.162, 8.438, 5.554], [3.307, 0.58, 7.682], [7.968, 6.827, 8.753], [5.048, 4.978, 18.278], [10.284, 1.154, 11.697], [0.934, 4.253, 5.775], [2.443, 1.837, 11.55], [4.21, 3.451, 8.568], [7.056, 0.524, 9.42], [4.401, 7.142, 16.526], [1.081, 9.275, 8.848], [6.502, 1.626, 12.18], [0.987, 2.714, 5.154], [4.281, 3.415, 10.24], [1.383, 4.032, 7.305], [1.86, 5.415, 5.142], [4.829, 0.07, 7.43], [0.956, 2.856, 9.796], [8.391, 10.47, 10.07], [2.594, 0.757, 6.227], [7.766, 3.491, 6.222], [6.617, 5.047, 13.807], [0.278, 0.039, 5.346], [2.464, 6.873, 5.613], [6.084, 9.662, 9.429], [0.528, 1.597, 7.535], [10.269, 7.544, 10.761], [1.073, 1.298, 6.006], [4.898, 1.787, 18.486], [7.572, 6.889, 19.449], [5.623, 6.241, 15.041], [2.425, 8.645, 23.563], [0.955, 8.648, 22.17], [2.195, 0.649, 17.217], [8.926, 8.656, 21.963], [2.427, 1.643, 23.563], [5.873, 7.0, 18.182], [2.419, 10.477, 19.956], [4.865, 6.847, 20.192], [1.28, 10.396, 23.984], [1.968, 6.82, 13.564], [2.426, 5.141, 23.561], [10.343, 3.394, 22.448], [10.1, 6.894, 20.255], [7.68, 5.147, 23.547], [3.724, 6.894, 23.933], [5.089, 6.896, 22.458], [0.81, 10.252, 18.63], [3.723, 10.394, 23.938], [1.368, 6.488, 16.516], [10.233, 10.026, 20.32], [6.913, 3.269, 15.779], [8.926, 1.646, 21.965], [7.36, 10.051, 19.735], [0.958, 5.144, 22.165], [5.087, 10.395, 22.46], [3.652, 5.184, 19.822], [7.143, 1.32, 17.655], [4.885, 10.498, 20.288], [9.003, 9.934, 15.629], [3.672, 8.649, 21.977], [9.952, 5.341, 18.073], [4.058, 4.889, 15.158], [4.528, 3.382, 20.42], [2.379, 6.876, 20.115], [6.201, 8.646, 22.164], [5.09, 3.394, 22.457], [0.547, 3.304, 18.563], [2.446, 9.296, 15.296], [6.204, 1.644, 22.171], [9.032, 4.206, 14.595], [10.345, 6.896, 22.446], [8.786, 8.64, 19.813], [8.976, 6.899, 23.916], [6.533, 10.393, 23.982], [7.678, 8.647, 23.549], [8.929, 5.147, 21.962], [0.985, 6.796, 18.601], [1.279, 3.396, 23.984], [8.975, 10.398, 23.926], [3.676, 1.642, 21.977], [4.907, 0.071, 16.589], [2.763, 7.384, 15.396], [9.938, 8.615, 18.127], [7.681, 1.644, 23.553], [10.341, 10.398, 22.45], [3.724, 3.391, 23.933], [3.421, 8.638, 19.862], [6.217, 3.271, 17.692], [6.204, 5.147, 22.163], [6.534, 3.399, 23.978], [1.282, 6.893, 23.979], [6.895, 6.302, 16.578], [8.974, 3.397, 23.919], [8.766, 5.209, 19.785], [3.675, 5.141, 21.977], [10.381, 5.106, 15.83], [0.957, 1.646, 22.168], [6.535, 6.897, 23.977], [7.571, 3.911, 18.868], [2.037, 8.543, 18.317], [8.29, 8.362, 16.063], [4.447, 10.24, 13.936], [10.41, 6.396, 11.856], [1.984, 4.911, 18.679], [3.14, 7.625, 11.753], [2.186, 2.472, 19.383], [3.199, 2.288, 15.059], [7.398, 2.593, 13.138], [4.489, 7.52, 13.837], [3.668, 1.621, 19.962], [6.08, 10.465, 18.475], [0.097, 3.325, 16.614], [5.687, 9.143, 13.369], [9.394, 6.951, 15.633], [10.284, 1.412, 18.267], [7.119, 8.793, 17.543], [4.89, 8.786, 18.516], [1.519, 4.461, 14.556], [1.342, 5.292, 12.524], [6.788, 0.076, 12.63], [3.323, 0.425, 15.817], [2.412, 5.629, 11.149], [9.033, 1.627, 16.396], [10.106, 3.695, 20.267]]}, "structure_after_r2SCAN": {"cell_angstrom": [10.5, 10.5, 29.0], "elements": "O O Si O Si O Si O O O O Si O Si O O Si O O O O O O Si O O O O Si O O O Si Si Si O O Si O O Si O Si O O Si Si O O Si O Si Si O Si Si O O O O O O O O O O O Si O O Si Si O O Hf Hf O O O Hf Hf O O O O Hf Hf O Hf O Hf Hf O O O O O O O Hf Hf O O O O O O O O O Hf Hf O O O Hf Hf O O Hf O Hf O O O O Hf O Hf Hf O Hf Hf O O O O O Hf O Hf O O O O Nb O O O Ca O O O O Nb Nb O Nb O O O O O Nb O Nb O Ca O", "tags": "0000110011101101010100000011000010000101101100111010111101000110010010101112212211121221222121112122111121111221121212222122211122211222121212211111111111111111111111111", "positions_angstrom": [[2.664, 7.051, 7.233], [5.564, 3.476, 7.704], [6.219, 0.589, 6.734], [2.446, 10.055, 8.644], [3.771, 2.82, 11.632], [6.521, 1.638, 10.42], [6.163, 3.412, 6.203], [1.375, 8.033, 5.2], [6.795, 8.276, 14.563], [6.739, 6.957, 9.788], [9.795, 8.906, 11.51], [8.824, 4.387, 7.022], [5.312, 8.451, 11.476], [3.073, 3.831, 14.409], [7.292, 1.156, 7.846], [0.535, 3.569, 12.158], [5.41, 6.345, 5.71], [4.217, 7.454, 9.4], [6.736, 7.254, 5.401], [0.26, 10.415, 9.59], [0.376, 8.959, 7.451], [8.032, 5.595, 7.701], [9.531, 3.603, 8.262], [0.558, 3.048, 8.284], [3.46, 4.846, 8.282], [6.916, 9.828, 5.999], [3.265, 3.942, 12.724], [4.966, 2.066, 12.375], [0.179, 8.973, 5.853], [4.008, 6.889, 5.016], [3.392, 2.081, 8.304], [5.607, 4.732, 5.386], [0.929, 2.289, 11.31], [7.649, 8.38, 6.192], [3.836, 6.4, 8.16], [9.908, 4.815, 5.881], [5.872, 1.86, 5.737], [9.781, 10.388, 10.84], [5.21, 6.528, 7.309], [1.165, 8.033, 9.93], [7.496, 3.848, 14.026], [7.77, 8.082, 7.802], [5.66, 8.167, 9.931], [9.345, 7.001, 9.541], [9.162, 8.438, 5.554], [3.307, 0.58, 7.682], [7.975, 6.824, 8.748], [4.98, 4.867, 17.962], [10.348, 1.121, 11.714], [0.934, 4.253, 5.775], [2.482, 1.811, 11.51], [4.21, 3.451, 8.568], [7.053, 0.502, 9.396], [4.395, 7.102, 16.338], [1.075, 9.284, 8.849], [6.489, 1.635, 12.081], [0.987, 2.714, 5.154], [4.303, 3.429, 10.214], [1.383, 4.032, 7.305], [1.86, 5.415, 5.142], [4.829, 0.07, 7.43], [0.976, 2.825, 9.778], [8.382, 10.537, 10.118], [2.594, 0.757, 6.227], [7.766, 3.491, 6.222], [6.55, 5.059, 13.559], [0.278, 0.039, 5.346], [2.464, 6.873, 5.613], [6.134, 9.617, 9.357], [0.528, 1.597, 7.535], [10.269, 7.542, 10.743], [1.073, 1.298, 6.006], [4.818, 1.684, 18.146], [7.458, 6.774, 19.246], [5.656, 6.289, 14.839], [2.282, 8.522, 23.194], [0.812, 8.525, 21.8], [2.307, 0.584, 17.052], [8.782, 8.533, 21.593], [2.284, 1.52, 23.193], [5.818, 6.911, 17.951], [2.294, 10.338, 19.658], [4.747, 6.729, 19.844], [1.136, 10.274, 23.614], [1.97, 6.827, 13.426], [2.283, 5.018, 23.191], [10.2, 3.272, 22.078], [9.99, 6.809, 19.885], [7.537, 5.024, 23.178], [3.581, 6.771, 23.564], [4.946, 6.773, 22.088], [0.745, 10.142, 18.284], [3.58, 10.271, 23.569], [1.291, 6.448, 16.246], [10.114, 9.876, 19.906], [6.956, 3.228, 15.476], [8.783, 1.523, 21.596], [7.278, 10.087, 19.557], [0.815, 5.021, 21.795], [4.944, 10.272, 22.091], [3.551, 5.049, 19.46], [7.088, 1.247, 17.357], [4.754, 10.401, 19.94], [9.011, 9.882, 15.32], [3.529, 8.526, 21.608], [9.85, 5.256, 17.723], [4.087, 4.913, 15.005], [4.401, 3.251, 20.05], [2.295, 6.756, 19.761], [6.058, 8.524, 21.795], [4.947, 3.272, 22.088], [0.43, 3.172, 18.212], [2.394, 9.303, 15.095], [6.06, 1.521, 21.801], [9.016, 4.319, 14.244], [10.202, 6.773, 22.077], [8.613, 8.56, 19.425], [8.833, 6.776, 23.546], [6.39, 10.27, 23.613], [7.535, 8.524, 23.18], [8.786, 5.025, 21.593], [0.897, 6.671, 18.299], [1.136, 3.273, 23.615], [8.832, 10.275, 23.556], [3.532, 1.519, 21.607], [4.969, -0.052, 16.227], [2.74, 7.401, 15.265], [9.804, 8.477, 17.687], [7.538, 1.522, 23.184], [10.198, 10.275, 22.081], [3.58, 3.268, 23.564], [3.325, 8.532, 19.513], [6.147, 3.169, 17.362], [6.06, 5.024, 21.794], [6.391, 3.276, 23.609], [1.139, 6.77, 23.609], [6.916, 6.259, 16.368], [8.831, 3.274, 23.549], [8.674, 5.11, 19.458], [3.532, 5.019, 21.608], [10.325, 5.07, 15.58], [0.814, 1.524, 21.799], [6.392, 6.774, 23.608], [7.485, 3.832, 18.524], [1.949, 8.429, 17.954], [8.426, 8.331, 15.95], [4.289, 10.271, 13.646], [10.378, 6.362, 11.794], [1.874, 4.775, 18.326], [3.152, 7.696, 11.712], [2.029, 2.351, 19.082], [3.241, 2.314, 14.924], [7.47, 2.639, 12.877], [4.441, 7.572, 13.708], [3.533, 1.498, 19.597], [6.044, 10.399, 18.237], [-0.045, 3.238, 16.265], [5.646, 9.19, 13.315], [9.379, 6.939, 15.261], [10.228, 1.272, 17.844], [7.178, 8.725, 17.462], [4.86, 8.718, 18.235], [1.542, 4.456, 14.41], [1.374, 5.301, 12.405], [6.774, 0.111, 12.59], [3.354, 0.404, 15.58], [2.413, 5.698, 11.018], [8.919, 1.558, 16.01], [9.983, 3.568, 19.897]]}, "run_times": ["melt and quench of 2 cells with the learned potential PET-MAD, 64 runs (169 atoms): 3,051 to 6,367 s each on 4 vCPUs (AMD EPYC).", "r²SCAN relaxation, 128 runs (169 atoms): 98 to 828 s each on 16 vCPUs (AMD EPYC, Intel Xeon).", "HSE06 single point, 3 runs (169 atoms): 492 to 898 s each on 16 vCPUs (AMD EPYC, Intel Xeon)."]}